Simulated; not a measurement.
{"formula": "PdRhTeO6", "space_group": "P-31c", "property": "orbital make-up of the electronic states", "method": {"name": "r²SCAN, with Löwdin's projections of the states", "program": "our DFT code", "known_error": "In our tests on 61 crystals, our DFT code and VASP agreed within 0.05 eV on a centre and 1 point on a share nine times in ten, but another choice of orbitals often changes a share by 10 to 60% of itself, and typically moves a centre by 0.1 eV, or by 0.3 for an early metal's d and 0.7 for a metal's p."}, "notes": ["Our DFT code projects the states on free atoms' orbitals, made orthogonal by Löwdin's method, and our own script averages over energy, so counts and shares are approximate.", "A shell's centre is the mean energy of the middle 80% of its filled states, over all its element's atoms, and its marks are the means around their 10% and 90% points. Its count includes its share of the bonds, so a formally empty shell has one too.", "What a shell has below the lowest energy that is counted, as in the 2s bands of N, O and F, is left out, so its count can be short.", "Energies are from the Fermi level, and states are counted down to −12 eV, or −17 for Te 5s. A shell may have gaps between its marks, so its centre is a mean and needn't be a level. Weight in a distant band can pull a mark far out, and the centre too.", "Densities of states are of both spins, and are converged to about 5%, except beside narrow peaks and in dips. Those at the Fermi level are averaged over about 0.1 eV, so beside a steep edge they take in its tail.", "The rest of the states lies in shells that aren't named, such as most elements' outer s, or in no orbital, as between the atoms. Most metals' empty p shells aren't projected on, so their neighbours' counts and shares take in part of that weight.", "These states are calculated without spin–orbit coupling, which would split Te 5p.", "The remaining notes are on the crystal's structure and ground state.", "Without a U, r²SCAN can turn an insulating oxide or halide with moments into a metal.", "r²SCAN can give a metal moments that are too large, or that the real one lacks, and can choose the wrong order."], "caution": "The crystal's structure or ground state is in some doubt; see the notes after the results.", "values": {"filled_shells": {"Pd 4d": {"electrons_per_atom": 8.2, "centre_eV": -3.02, "lower_mark_eV": -6.1, "upper_mark_eV": -1.1}, "Rh 4d": {"electrons_per_atom": 7.1, "centre_eV": -2.83, "lower_mark_eV": -6.8, "upper_mark_eV": -0.3}, "Te 5s": {"electrons_per_atom": 0.8, "centre_eV": -10.48, "lower_mark_eV": -11.1, "upper_mark_eV": -3.4}, "Te 5p": {"electrons_per_atom": 1.3, "centre_eV": -6.9, "lower_mark_eV": -7.8, "upper_mark_eV": -3.4}, "O 2p": {"electrons_per_atom": 4.9, "centre_eV": -4.26, "lower_mark_eV": -7.3, "upper_mark_eV": -1.3}}, "states_at_the_fermi_level_per_eV_per_atom": 0.14, "mean_states_per_eV_per_atom_in_ranges_from_the_fermi_level": {"−1.5 to 0 eV": 0.57, "−0.3 to 0 eV": 0.49, "0 to 0.3 eV": 0.19, "0 to 1.5 eV": 0.22}, "shares_at_the_fermi_level_percent": {"O 2p": 41, "Rh 4d": 35, "Pd 4d": 18, "Te 5p": 1, "the rest": 4}, "states_at_the_fermi_level_per_eV_per_atom_of_its_element": {"Pd 4d": 0.22, "Rh 4d": 0.44, "Te 5s": 0.005, "Te 5p": 0.015, "O 2p": 0.086}}, "structure": {"cell": {"a": 5.134, "c": 8.926}, "sites": [["Pd", "2b", 0, 0, 0], ["Rh", "2c", "1/3", "2/3", 0.25], ["Te", "2d", "2/3", "1/3", 0.25], ["O", "12i", 0.0071, 0.3586, 0.6299]], "relaxed_in": "r²SCAN", "starting_structure": "a calculated one from the Alexandria database"}, "ground_state": {"method": "r²SCAN", "program": "our DFT code", "energy_above_hull_meV_per_atom": 53, "magnetic_order": "antiferromagnetic"}, "notes_on_the_results": {"notes": ["Within 1.5 eV of the Fermi level the density of states, per eV and atom and averaged over about 0.1 eV, is highest (0.81) at −0.80 eV. It stays above half of that from −1.23 to −0.08 eV. Within 1.5 eV of the Fermi level it is lowest (0.004) at the upper end of that range.", "The remaining notes are on the crystal's structure and ground state.", "In its magnetic order, a distortion strains the crystal by up to 2.8% and shifts atoms by up to 0.05 Å, which is averaged out in the structure that is given."]}, "run_times": {"this_property": ["Our DFT code, r²SCAN single point with density of states (36 atoms, 112 k-points, 832-point k-mesh for the density of states, spin-polarised): 5.9 min on 16 vCPUs (Intel Xeon)."]}}